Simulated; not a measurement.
{"formula": "Pb3Y2Sn3S12", "space_group": "Pmc2_1", "property": "orbital make-up of the electronic states", "method": {"name": "r²SCAN, with Löwdin's projections of the states", "program": "our DFT code", "known_error": "In our tests on 61 crystals, our DFT code and VASP agreed within 0.05 eV on a centre and 1 point on a share nine times in ten, but another choice of orbitals often changes a share by 10 to 60% of itself, and typically moves a centre by 0.1 eV, or by 0.3 for an early metal's d and 0.7 for a metal's p."}, "notes": ["Our DFT code projects the states on free atoms' orbitals, made orthogonal by Löwdin's method, and our own script averages over energy, so counts and shares are approximate.", "A shell's centre is the mean energy of the middle 80% of its filled states, over all its element's atoms, and its marks are the means around their 10% and 90% points. Its count includes its share of the bonds, so a formally empty shell has one too.", "Energies are from the valence-band top, and states are counted down to −17 eV. A shell may have gaps between its marks, so its centre is a mean and needn't be a level. Weight in a distant band can pull a mark far out, and the centre too.", "The shares of the highest filled and the lowest empty state are means over any states that are degenerate with them. Those within 0.3 eV can differ, since a flatter band nearby can outweigh that state.", "The rest of the states lies in shells that aren't named, such as most elements' outer s, or in no orbital, as between the atoms. Most metals' empty p shells aren't projected on, so their neighbours' counts and shares take in part of that weight.", "The d shell of Y is wide enough to take in part of the neighbours' states, so its weight in the filled states can be too high.", "These states are calculated without spin–orbit coupling, which would split Pb 6p and Sn 5p."], "caution": "The crystal's structure or ground state is in some doubt; see the notes after the results.", "structure": {"cell": {"a": 3.919, "b": 20.379, "c": 11.619}, "sites": [["Pb", "2a", 0, 0.0845, 0], ["Pb", "2a", 0, 0.2619, 0.193], ["Pb", "2a", 0, 0.3774, 0.5597], ["Y", "2a", 0, 0.1066, 0.6182], ["Y", "2a", 0, 0.4119, 0.934], ["Sn", "2b", 0.5, 0.0901, 0.3113], ["Sn", "2b", 0.5, 0.2496, 0.7924], ["Sn", "2b", 0.5, 0.429, 0.2821], ["S", "2a", 0, 0.0191, 0.2279], ["S", "2a", 0, 0.1598, 0.3923], ["S", "2a", 0, 0.2436, 0.6412], ["S", "2a", 0, 0.2607, 0.9361], ["S", "2a", 0, 0.495, 0.2269], ["S", "2b", 0.5, 0.0324, 0.5041], ["S", "2b", 0.5, 0.1254, 0.7841], ["S", "2b", 0.5, 0.1586, 0.1303], ["S", "2b", 0.5, 0.3254, 0.3875], ["S", "2b", 0.5, 0.3628, 0.0951], ["S", "2b", 0.5, 0.3724, 0.771], ["S", "2b", 0.5, 0.4907, 0.4713]], "relaxed_in": "r²SCAN", "starting_structure": "a calculated one from the Materials Project"}, "values": {"filled_shells": {"Pb 6s": {"electrons_per_atom": 2.0, "centre_eV": -6.76, "lower_mark_eV": -8.6, "upper_mark_eV": -1.3}, "Pb 6p": {"electrons_per_atom": 1.4, "centre_eV": null, "lower_mark_eV": null, "upper_mark_eV": -1.3}, "Y 4d": {"electrons_per_atom": 1.7, "centre_eV": null, "lower_mark_eV": null, "upper_mark_eV": -0.9}, "Sn 5s": {"electrons_per_atom": 1.2, "centre_eV": -7.95, "lower_mark_eV": -13.5, "upper_mark_eV": -5.3}, "Sn 5p": {"electrons_per_atom": 2.0, "centre_eV": null, "lower_mark_eV": null, "upper_mark_eV": -2.1}, "S 3p": {"electrons_per_atom": 4.7, "centre_eV": -2.14, "lower_mark_eV": -4.9, "upper_mark_eV": -0.6}}, "shares_within_0.3_eV_of_the_valence_band_top_percent": {"S 3p": 88, "Pb 6s": 6, "Y 4d": 2, "Pb 6p": 1, "Sn 5p": 1, "the rest": 2}, "shares_within_0.3_eV_of_the_conduction_band_bottom_percent": {"S 3p": 35, "Sn 5s": 30, "Y 4d": 23, "Sn 5p": 2, "Pb 6p": 1, "the rest": 9}, "shares_of_the_highest_filled_state_percent": {"S 3p": 92, "Y 4d": 2, "Sn 5s": 1, "Sn 5p": 1, "Pb 6p": 1, "Pb 6s": 1, "the rest": 2}, "shares_of_the_lowest_empty_state_percent": {"S 3p": 35, "Sn 5s": 35, "Y 4d": 14, "Pb 6p": 2, "Sn 5p": 1, "the rest": 13}}, "ground_state": {"method": "r²SCAN", "program": "our DFT code", "energy_above_hull_meV_per_atom": 7, "magnetic_order": "none"}, "notes_on_the_results": {"notes": ["Part of Pb 6p lies far down, among the s bands, which pull its lower mark down to −12.4 eV, and can pull its centre too, which comes out at −3.99 eV, so neither is given as a value.", "Part of Y 4d lies far down, among the s bands, which pull its lower mark down to −12.0 eV, and can pull its centre too, which comes out at −3.41 eV, so neither is given as a value.", "Part of Sn 5p lies far down, among the s bands, which pull its lower mark down to −12.6 eV, and can pull its centre too, which comes out at −5.94 eV, so neither is given as a value.", "The remaining notes are on the crystal's structure and ground state.", "Spin–orbit coupling narrows the gap in r²SCAN little, if at all. In our tests on such compounds of Pb, Bi or Po, that gap was typically 20 to 30% narrower than HSE06's, which may itself be too wide."]}, "run_times": {"this_property": ["Our DFT code, r²SCAN single point with density of states (40 atoms, 72 k-points, 210-point k-mesh for the density of states): 4.4 min on 16 vCPUs (AMD EPYC)."]}}